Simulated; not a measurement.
{"step": "O–H + H′₂ → O–H′ + HH′", "site": "a dangling bond on O, backed by one Hf", "place": "1.4 Å into the amorphous HfO₂ from interface 1, monolayer MoS₂ under amorphous HfO₂", "stack": "amorphous HfO₂ on monolayer MoS₂", "series": ["the step X–H + H′₂ → X–H′ + HH′ (X is the site's own atom), at the dangling bonds in a stack of amorphous HfO₂ on monolayer MoS₂", "X–H + H′₂ → X–H′ + HH′ (X is the site's own atom), at the dangling bond that H194 leaves in a stack of amorphous HfO₂ on monolayer MoS₂, and in stacks of the same bonding, by the sheet's metal"], "model": "The clean cell has 198 atoms and is 12.7 × 11.0 Å in the plane. It repeats 6 Å of monolayer MoS₂ and 13 Å of amorphous HfO₂, with no vacuum. The periodic stack alternates unstrained monolayer MoS₂ with amorphous HfO₂, whose outermost O atoms are 11 Å apart, across van der Waals gaps. One S atom has a weak bond of 2.9 Å to an exposed Hf. The oxide's faces have 2.9 hydroxyl groups per nm². The oxide was melted and quenched alone, between flat walls, on the learned potential NEP89, and then annealed on the learned potential PET-MAD, while a restraint kept the film from polarising along the normal. This one was chosen from 8 that r²SCAN+rVV10 relaxed, by their energies, gaps, built-in fields and odd coordinations. r²SCAN+rVV10 aged it by keeping whichever of 252 local disturbances lowered it without ordering the glass further, and relaxed its atoms and its period. It is one model of many possible local structures.", "method": "Plane-wave PAW DFT in our DFT code, with waves that fade out about a cutoff of 510 eV and end at 561, the one k-point (¼, ¼, ¼) and 0.01 eV of Gaussian smearing. A model of springs sketched routes for this step, with its possible partners and the sides from which they meet. A learned potential followed those, and proposed 3 routes. The meta-GGA r²SCAN took a single point at each one's top, and relaxed the ends of each, with all atoms free in a fixed lattice. It ran a climbing-image nudged elastic band of five inner images on 2 of them, and the one with about the lowest top is given, with a preference for the named bonds and for low ends. The screened hybrid HSE06 then relaxed that route's ends and band again. The values in the double range-separated hybrid HISS are single points on HSE06's structures. The values in the GGA RPBE are single points on r²SCAN's structures. In this stack r²SCAN has rVV10 and HSE06 has D3(BJ), and the others have no dispersion. The periodic images of each stage's fitted dipole are removed by this study's own model of layered dielectrics. In the model that corrects for periodic images, the sheet has its bulk crystal's permittivities over one layer's spacing, and a further 0.6 Å of vacuum, with smoothed edges, parts it from the insulator on each side. That width was fitted to the far atoms' potentials in 58 charged states of such stacks with glasses, and in five with h-BN. Every functional's start, top and end were solved with a search for lower electronic states. This is one step at one site of one model, and another mechanism can be lower. The energies have no vibrations, tunnelling or temperature.", "known_errors": "Against 10 measured activation energies of H₂'s reaction with dangling bonds and of the H's loss, with zero-point terms, HSE06 was 0.35 eV off on average (16% of their size). That missed our marks, but beat predicting no change between like cases. The others' mean misses were: HISS 0.36 eV (17%), r²SCAN 0.39 eV (18%). At the Si and Ge of a channel, its barriers counted from H₂ in the gas were on average 0.33 eV too low (21%), and its energies to free an H atom 0.48 eV too high (18%). Some of the measured barriers count from H₂ dissolved in the oxide, which could move that first error by 0.1 eV (6%) either way. Those are all in Si, SiGe, SiC or SiO₂, and no other material's, passivant's or step's energy was checked. In 162 cases drawn at random, a wider search from another seed found a top over 0.1 eV lower in r²SCAN for 11, by up to 1.05 eV (65% of its barrier). In 124 cases, VASP's r²SCAN barrier on the same structures differed by 0.01 eV on average (0.9%).", "notes": ["In HSE06 the path passes a well of at least 0.32 eV, so it is more than one step, and only one of its tops was climbed.", "In r²SCAN the path passes a well of at least 0.60 eV, so it is more than one step, and only one of its tops was climbed."], "conventions": "The reaction energy is the end's less the start's. Each is this route's own local minimum, with the reactants or the products side by side, and their lowest form can lie well under it. Atoms keep their numbers in the clean stack, but for added ones and the site's own H, which follow those, and z runs across the layers. Each near atom is given in one periodic image, so a bond may cross the cell's edge. An IAO charge is an atom's charge in our DFT code's intrinsic atomic orbitals.", "bonds_in_HSE06": {"broken": ["O121–H199", "H200–H201"], "formed": ["O121–H200", "H199–H201"]}, "barrier_eV": {"HSE06": 1.18, "HISS": 1.33, "r²SCAN": 1.19, "RPBE": 1.19}, "reverse_barrier_eV": {"HSE06": 1.18, "HISS": 1.33, "r²SCAN": 1.19, "RPBE": 1.18}, "reaction_energy_eV": {"HSE06": 0.0, "HISS": 0.0, "r²SCAN": 0.0, "RPBE": 0.0}, "eV over the neutral passivated site alone and H₂ in the gas": {"start": {"HSE06": 0.2, "HISS": 0.38, "r²SCAN": 0.27, "RPBE": 0.8}, "top": {"HSE06": 1.38, "HISS": 1.71, "r²SCAN": 1.46, "RPBE": 1.98}, "end": {"HSE06": 0.2, "HISS": 0.38, "r²SCAN": 0.27, "RPBE": 0.8}}, "agreement_of_the_functionals": {"spread_of_the_barrier": "0.15 eV, or 13% of HSE06's barrier", "all_give_the_reaction_energy_one_sign": true}, "paths": {"HSE06": {"distance_along_it_angstrom": [0.0, 2.6, 5.21, 6.56, 11.09, 14.64, 16.07], "uncorrected_energy_eV": [0.0, 0.57, 0.26, 0.35, 1.23, 0.02, 0.0], "lengths_angstrom": {"O121–H199": [0.97, 1.03, 1.56, 1.68, 2.55, 2.0, 2.01], "O121–H200": [2.01, 0.97, 0.97, 0.97, 0.97, 0.97, 0.97], "H199–H201": [3.33, 3.07, 2.68, 2.27, 1.11, 0.75, 0.75], "H200–H201": [0.75, 1.67, 3.25, 2.99, 2.89, 3.28, 3.32]}}, "r²SCAN": {"distance_along_it_angstrom": [0.0, 2.62, 4.97, 6.47, 10.27, 13.46, 14.94], "uncorrected_energy_eV": [0.0, 1.0, 0.4, 0.53, 1.23, 0.09, 0.0], "lengths_angstrom": {"O121–H199": [0.98, 1.01, 1.66, 1.67, 2.49, 2.44, 2.0], "O121–H200": [2.0, 1.04, 0.97, 0.98, 0.97, 0.98, 0.98], "H199–H201": [3.33, 2.6, 2.76, 2.23, 1.14, 0.74, 0.75], "H200–H201": [0.75, 1.3, 3.36, 2.99, 2.92, 3.07, 3.33]}}}, "hydrogen's_vibrations_in_r²SCAN": {"moving_atoms_with_all_others_held": ["H199", "H200", "H201"], "harmonic_modes_per_cm": {"start": [367, 418, 492, 602, 643, 704, 747, 3366, 4258], "top": ["859i", 437, 665, 669, 707, 1062, 1251, 1449, 3425], "end": [364, 408, 490, 603, 635, 703, 747, 3366, 4264]}, "zero_point_energy_to_add_eV": {"barrier": {"H": -0.12, "D": -0.085}, "reverse_barrier": {"H": -0.119, "D": -0.084}, "reaction_energy": {"H": -0.001, "D": -0.001}}}, "rates": {"about": "Estimates as (kT/h) exp(−barrier/kT), with any zero-point term above, and with no entropy or tunnelling. They are for atoms that already lie as at that end, so the supply of a reactant isn't in them. A barrier under 0.15 eV has none, nor has a path with no top between its ends, or an end that is held or that lies over a dip. The isotope ratio is from the harmonic partition functions of the modes above. An error of 0.1 eV is a factor of 18 at 125 °C, and of 6 at 400 °C.", "forward at 125 °C": {"log10_per_second": {"HSE06": -0.5, "HISS": -2.4, "r²SCAN": -0.6, "RPBE": -0.6}, "spread_in_decades": 1.9, "rate_over_that_with_D_for_every_moving_H": 4.0}, "forward at 400 °C": {"log10_per_second": {"HSE06": 5.2, "HISS": 4.1, "r²SCAN": 5.1, "RPBE": 5.1}, "spread_in_decades": 1.1, "rate_over_that_with_D_for_every_moving_H": 2.6}, "reverse at 125 °C": {"log10_per_second": {"HSE06": -0.5, "HISS": -2.4, "r²SCAN": -0.6, "RPBE": -0.5}, "spread_in_decades": 1.9, "rate_over_that_with_D_for_every_moving_H": 4.0}, "reverse at 400 °C": {"log10_per_second": {"HSE06": 5.2, "HISS": 4.1, "r²SCAN": 5.1, "RPBE": 5.2}, "spread_in_decades": 1.1, "rate_over_that_with_D_for_every_moving_H": 2.6}}, "electrons_in_HSE06": {"gap of monolayer MoS₂, eV": 2.12, "start": {"iao_charges": {"H199": 0.37, "H200": 0.04, "H201": -0.06, "O121": -0.77}}, "top": {"iao_charges": {"H199": 0.26, "H200": 0.37, "H201": -0.28, "O121": -0.76}, "localised orbitals over the valence edge of monolayer MoS₂": [{"eV": 1.1, "spin": "both", "filling": 1.0, "largest_shares": {"H201": 0.28, "Mo23": 0.1, "S24": 0.07, "O138": 0.07}}]}, "end": {"iao_charges": {"H199": 0.04, "H200": 0.37, "H201": -0.06, "O121": -0.77}}}, "ends_in_HSE06": {"start": [{"atom": "H199", "bonds_angstrom": {"O121": 0.972}}, {"atom": "H200", "bonds_angstrom": {"H201": 0.748}}, {"atom": "H201", "bonds_angstrom": {"H200": 0.748}}, {"atom": "O121", "bonds_angstrom": {"H199": 0.972, "Hf79": 1.932}, "bond_angles_degrees": [124.1]}], "end": [{"atom": "H199", "bonds_angstrom": {"H201": 0.747}}, {"atom": "H200", "bonds_angstrom": {"O121": 0.972}}, {"atom": "H201", "bonds_angstrom": {"H199": 0.747}}, {"atom": "O121", "bonds_angstrom": {"H200": 0.972, "Hf79": 1.932}, "bond_angles_degrees": [124.1]}]}, "near_atoms_in_HSE06_angstrom": {"start": {"H201": [0.44, 0.91, 0.54], "H199": [1.1, -2.18, 1.56], "S24": [-0.85, -0.49, -1.41], "O138": [-1.6, -0.93, 1.7], "S39": [0.75, 2.3, -1.42], "S36": [2.33, -0.47, -1.41], "O121": [1.56, -1.33, 1.65], "H200": [0.7, 0.25, 0.76], "O178": [-0.96, 2.27, 1.91], "Hf63": [-2.0, 0.68, 2.68], "O141": [0.07, 0.52, 3.61], "S21": [0.74, -3.22, -1.39], "O170": [2.33, 1.42, 2.56], "Hf77": [-1.64, -2.82, 2.34], "Hf79": [1.99, -0.5, 3.34], "O183": [0.1, -3.67, 1.86], "Hf73": [0.74, 2.66, 2.9], "O120": [2.27, -3.19, 3.64], "O167": [3.88, -1.13, 3.5], "O100": [1.26, -1.35, 5.14], "H191": [3.77, -4.14, 1.2], "Hf53": [1.35, -4.97, 2.72], "O155": [3.71, -4.74, 1.95]}, "top, those over 0.1 Å from the start": {"H201": [0.0, 0.0, 0.0], "H199": [-0.61, -0.43, 0.83], "S24": [-1.31, -0.84, -1.41], "O138": [-1.33, -0.78, 1.63], "S39": [0.25, 1.9, -1.33], "S36": [1.83, -0.82, -1.33], "O121": [1.66, -1.21, 1.69], "H200": [1.26, -2.08, 1.57], "O178": [-0.8, 2.37, 1.9], "Hf63": [-1.85, 0.83, 2.74], "O141": [0.2, 0.64, 3.63], "S21": [0.26, -3.56, -1.39], "O170": [2.46, 1.54, 2.54], "Hf77": [-1.48, -2.78, 2.36], "Hf79": [2.14, -0.38, 3.34], "O183": [0.26, -3.57, 1.86], "Hf73": [0.89, 2.78, 2.9], "O120": [2.41, -3.09, 3.63], "O167": [4.03, -1.03, 3.49], "O100": [1.41, -1.23, 5.13], "H191": [3.86, -4.08, 1.16], "Hf53": [1.53, -4.87, 2.71], "O155": [3.83, -4.65, 1.94]}, "end, those over 0.1 Å from the start": {"H199": [0.7, 0.25, 0.76], "H200": [1.1, -2.18, 1.56]}}, "other_routes_in_r²SCAN": ["Its top lies 0.32 eV under the given one's, and in it O121–H199 doesn't change as named, S33–H201 also forms and H199–H201 doesn't change as named."], "run_times": ["r²SCAN relaxation in our DFT code (198 atoms): 98 s on 16 vCPUs (AMD EPYC).", "r²SCAN single point with a search for lower states in our DFT code (198 atoms): 454 s on 16 vCPUs (AMD EPYC).", "sketches of the reaction's routes from a model of springs: 5 s on 2 vCPUs (AMD EPYC).", "searches for saddles and their ends with a learned potential, and not DFT (200 atoms): 36 s on one shared H100.", "r²SCAN single point in our DFT code, 3 runs (200 atoms): 44 to 198 s each on 16 vCPUs (AMD EPYC, Intel Xeon).", "r²SCAN relaxation of a reaction's end in our DFT code, 6 runs (200 atoms): 150 to 1,156 s each on 16 vCPUs (AMD EPYC, Intel Xeon).", "r²SCAN elastic band in our DFT code, 2 runs (200 atoms): 2,305 to 7,302 s each on 16 vCPUs (Intel Xeon).", "r²SCAN single point with a search for lower states in our DFT code, 3 runs (200 atoms): 24 to 25 s each on one H100.", "HSE06 relaxation in our DFT code (198 atoms): 648 s on 16 vCPUs (AMD EPYC).", "HSE06 single point with a search for lower states in our DFT code (198 atoms): 58 s on one H200.", "HSE06 relaxation of a reaction's end in our DFT code (200 atoms): 1,005 s on 16 vCPUs (Intel Xeon 6975P-C).", "HSE06 relaxation of a reaction's end in our DFT code (200 atoms): 22 s on one H100.", "HSE06 elastic band in our DFT code (200 atoms): 5,849 s on 32 vCPUs (AMD EPYC).", "HSE06 single point with a search for lower states in our DFT code, 3 runs (200 atoms): 56 to 57 s each on one H100.", "HISS single point with a search for lower states in our DFT code, 4 runs (198 to 200 atoms): 81 to 92 s each on one H100.", "RPBE single point with a search for lower states in our DFT code, 3 runs (200 atoms): 11 to 12 s each on one H100.", "RPBE single point with a search for lower states in our DFT code (198 atoms): 147 s on 16 vCPUs (AMD EPYC).", "r²SCAN displacements of hydrogen in our DFT code, 3 runs (200 atoms): 735 to 2,288 s each on 16 vCPUs (AMD EPYC 9755, Intel Xeon)."]}